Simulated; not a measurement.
{"formula": "SrLaAgSe3", "space_group": "Cmcm", "property": "phonon spectrum", "method": {"name": "harmonic phonons by finite displacements in r²SCAN+rVV10", "program": "Our DFT code for the forces and phonopy 4.13 for the interpolation, with our own scripts for the force constants and sums", "known_error": "In our tests of r²SCAN, 11 of 136 crystals with a measured structure had an imaginary mode, and in 7 crystals whose lowest mode was at 20i to 73i cm⁻¹, VASP's lay within 9 cm⁻¹ of it."}, "notes": ["The force constants are from frozen waves at 6 distinct wavevectors, on a superlattice that is at least 8 Å across.", "The LO–TO splitting is from Born charges and ε∞ found by perturbation theory in our DFT code with r²SCAN.", "The optical frequencies at Γ are without the shift of the longitudinal modes.", "The zone's boundary is listed only where a wave doubles the cell.", "The dispersion's lines are in the reciprocal axes of the conventional cell, and run from Γ up to the wave that doubles the primitive cell. A point with * is interpolated, which is least sure for the lowest branches, and can make a real mode imaginary. At ζ = 0 the longitudinal modes have their shift for that direction. On a superlattice under 10 Å across, a low mode with * can be off by half or more, as one was in our test of HfVGe.", "A negative frequency is an imaginary one.", "Wavevectors q are in the reciprocal axes of the conventional cell. After ≡ comes the shortest equivalent one.", "The remaining notes are on the crystal's structure and ground state.", "r²SCAN+rVV10 puts Cu's and Ag's filled d levels too high, so such a compound's gap is typically 0.6 to 1.1 eV too narrow, and can close."], "caution": "Some of these results are doubtful; see the notes after them.", "values": {"has_imaginary_modes": true, "most_imaginary_frequency_cm-1": -23, "most_imaginary_at": "q = (1, 0, 0) ≡ (0, 1, 0)", "highest_frequency_cm-1": 201, "optical_frequencies_at_gamma_cm-1": [40, 52, 55, 55, 57, 67, 75, 80, 81, 86, 88, 93, 105, 113, 118, 120, 123, 125, 129, 129, 132, 144, 147, 155, 156, 156, 159, 160, 169, 172, 174, 174, 178], "highest_longitudinal_frequency_at_gamma_cm-1": 201, "frequencies_at_zone_boundary_cm-1": {"q = (1, 0, 0) ≡ (0, 1, 0)": [-23, 36, 44, 54, 55, 57, 58, 58, 59, 66, 67, 85, 85, 90, 92, 100, 108, 115, 120, 124, 125, 127, 134, 136, 145, 150, 153, 154, 157, 158, 163, 166, 171, 180, 187, 199], "q = (0, 0, 1/2)": [17, 17, 30, 30, 47, 47, 64, 64, 70, 70, 87, 87, 90, 90, 95, 95, 111, 111, 120, 120, 128, 128, 136, 136, 153, 153, 155, 155, 161, 161, 170, 170, 174, 174, 185, 185], "q = (1, 0, 1/2) ≡ (0, 1, 1/2)": [33, 33, 49, 49, 53, 53, 57, 57, 61, 61, 86, 86, 88, 88, 88, 88, 113, 113, 117, 117, 126, 126, 133, 133, 147, 147, 157, 157, 157, 157, 164, 164, 179, 179, 193, 193], "q = (1/2, 1/2, 1/2)": [53, 53, 58, 58, 64, 64, 66, 66, 72, 72, 88, 88, 96, 96, 100, 100, 119, 119, 127, 127, 135, 135, 137, 137, 150, 150, 157, 157, 163, 163, 167, 167, 171, 171, 181, 181], "q = (1/2, 1/2, 0)": [54, 55, 55, 55, 57, 62, 66, 68, 70, 75, 81, 92, 96, 99, 100, 106, 117, 124, 129, 130, 134, 136, 137, 137, 142, 146, 156, 159, 163, 164, 166, 168, 169, 175, 176, 184]}, "dispersion_cm-1": {"(ζ, 0, 0)": {"ζ = 0": [0, 0, 0, 40, 52, 55, 55, 57, 67, 75, 80, 81, 86, 88, 93, 105, 113, 118, 120, 123, 125, 129, 132, 144, 147, 150, 155, 156, 159, 160, 169, 172, 174, 174, 178, 201], "ζ = 1/2*": [53, 54, 56, 56, 57, 62, 66, 68, 70, 76, 80, 93, 94, 100, 101, 104, 117, 125, 129, 129, 134, 136, 137, 137, 142, 145, 156, 159, 164, 164, 166, 167, 168, 175, 176, 185], "ζ = 1": [-23, 36, 44, 54, 55, 57, 58, 58, 59, 66, 67, 85, 85, 90, 92, 100, 108, 115, 120, 124, 125, 127, 134, 136, 145, 150, 153, 154, 157, 158, 163, 166, 171, 180, 187, 199]}, "(0, ζ, 0)": {"ζ = 0": [0, 0, 0, 40, 52, 55, 55, 57, 67, 76, 80, 81, 86, 88, 93, 105, 118, 119, 123, 125, 129, 129, 130, 132, 144, 147, 155, 156, 159, 160, 164, 169, 174, 174, 178, 201], "ζ = 1/2*": [-9, 28, 35, 40, 52, 53, 57, 58, 63, 72, 74, 84, 85, 93, 94, 96, 116, 121, 123, 123, 127, 128, 130, 133, 145, 146, 154, 156, 157, 160, 163, 167, 174, 177, 182, 200], "ζ = 1": [-23, 36, 44, 54, 55, 57, 58, 58, 59, 66, 67, 85, 85, 90, 92, 100, 108, 115, 120, 124, 125, 127, 134, 136, 145, 150, 153, 154, 157, 158, 163, 166, 171, 180, 187, 199]}, "(0, 0, ζ)": {"ζ = 0": [0, 0, 0, 42, 52, 55, 55, 57, 67, 75, 80, 82, 86, 93, 96, 105, 113, 118, 120, 123, 125, 129, 129, 144, 146, 155, 156, 156, 159, 160, 169, 172, 174, 174, 178, 191], "ζ = 1/8*": [-2, 8, 13, 40, 49, 56, 58, 58, 66, 75, 80, 82, 87, 92, 95, 105, 113, 118, 118, 122, 126, 129, 130, 142, 148, 155, 156, 156, 160, 160, 169, 172, 174, 174, 178, 191], "ζ = 1/4*": [3, 16, 24, 36, 43, 55, 61, 62, 66, 75, 81, 84, 87, 92, 94, 107, 109, 114, 118, 122, 126, 129, 132, 140, 150, 155, 155, 155, 160, 161, 169, 171, 174, 174, 180, 189], "ζ = 1/2": [17, 17, 30, 30, 47, 47, 64, 64, 70, 70, 87, 87, 90, 90, 95, 95, 111, 111, 120, 120, 128, 128, 136, 136, 153, 153, 155, 155, 161, 161, 170, 170, 174, 174, 185, 185]}}, "density_of_states": {"bin_width_cm-1": 20, "percent_of_modes": [0, 2, 13, 12, 12, 10, 16, 12, 18, 4, 0], "percent_imaginary": 0.1}, "mean_frequency_cm-1": null, "zero_point_energy_meV_per_atom": null, "vibrational_entropy_J_per_K_mol_atoms": null, "isochoric_heat_capacity_J_per_K_mol_atoms": null}, "structure": {"cell": {"a": 4.274, "b": 13.797, "c": 11.077}, "sites": [["Ag", "4c", 0, 0.4755, 0.25], ["Sr", "4c", 0, 0.7544, 0.25], ["La", "4a", 0, 0, 0], ["Se", "4c", 0, 0.0913, 0.25], ["Se", "8f", 0, 0.355, 0.067]], "relaxed_in": "r²SCAN+rVV10", "starting_structure": "a calculated one from the Alexandria database"}, "ground_state": {"method": "r²SCAN+rVV10", "program": "our DFT code", "energy_above_hull_meV_per_atom": 19, "magnetic_order": "none"}, "notes_on_the_results": {"notes": ["There are imaginary modes at 1 of the 6 wavevectors that were calculated. The lowest calculated mode is 23i cm⁻¹ at the zone-boundary point q = (1, 0, 0) ≡ (0, 1, 0). It has 35% of its kinetic energy on Se, 35% on Sr and 22% on La, and moves the atoms mostly along c. Sr moves furthest. So the crystal would probably distort at 0 K, unless zero-point motion prevents it. Heat can make such a structure stable, which harmonic phonons can't show.", "The sums over the modes don't count as values, since they need every mode to be real. With every imaginary mode, which is 0.1% of all, taken as a real one of the same size, the sums over the zone give a mean frequency of 114 cm⁻¹, a zero-point energy of 21.3 meV per atom, and at 298 K an entropy of 42.6 and a heat capacity of 24.2 J/(K·mol of atoms)."]}, "run_times": {"this_property": ["Our DFT code, r²SCAN+rVV10 single point (12 atoms, 96 k-points): 29 s on 4 vCPUs (Intel Xeon).", "Our DFT code, r²SCAN+rVV10 single point, 56 runs: from 11 s (12 atoms, 96 k-points) to 76 s (24 atoms, 48 k-points) on 16 vCPUs (AMD EPYC), summing to 33 min.", "Our DFT code, r²SCAN DFPT permittivity and Born charges with their ground state (12 atoms, 81 k-points, further k-points of its own for the field's response): 49 s on 16 vCPUs (AMD EPYC).", "phonopy, phonon spectrum and thermal properties from given force constants (12 atoms): 3 s on 4 vCPUs (AMD EPYC).", "phonopy, phonon density of states from given force constants (12 atoms): 2 s on 4 vCPUs (AMD EPYC).", "phonopy, phonon dispersion from given force constants (12 atoms): 1 s on 4 vCPUs (AMD EPYC).", "Together these used 9.0 vCPU-hours."]}}